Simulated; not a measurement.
{"formula": "K2Ni(C4O2S2)2·2H2O", "space_group": "P2_1/c", "property": "orbital make-up of the electronic states", "method": {"name": "r²SCAN+rVV10, with Löwdin's projections of the states", "program": "our DFT code", "known_error": "In our tests on 61 crystals, our DFT code and VASP agreed within 0.05 eV on a centre and 1 point on a share nine times in ten, but another choice of orbitals often changes a share by 10 to 60% of itself, and typically moves a centre by 0.1 eV, or by 0.3 for an early metal's d and 0.7 for a metal's p."}, "notes": ["Our DFT code projects the states on free atoms' orbitals, made orthogonal by Löwdin's method, and our own script averages over energy, so counts and shares are approximate.", "A shell's centre is the mean energy of the middle 80% of its filled states, over all its element's atoms, and its marks are the means around their 10% and 90% points. Its count includes its share of the bonds, so a formally empty shell has one too.", "What a shell has below the lowest energy that is counted, as in the 2s bands of N, O and F, is left out, so its count can be short.", "Energies are from the valence-band top, and states are counted down to −12 eV, or −17 for K 3p. A shell may have gaps between its marks, so its centre is a mean and needn't be a level. Weight in a distant band can pull a mark far out, and the centre too.", "The shares of the highest filled and the lowest empty state are means over any states that are degenerate with them. Those within 0.3 eV can differ, since a flatter band nearby can outweigh that state.", "The rest of the states lies in shells that aren't named, such as most elements' outer s, or in no orbital, as between the atoms. Most metals' empty p shells aren't projected on, so their neighbours' counts and shares take in part of that weight.", "The remaining notes are on the crystal's structure and ground state.", "The gap in r²SCAN+rVV10 is typically 20 to 30% too narrow, by our tests."], "structure": {"cell": {"a": 8.065, "b": 15.178, "c": 5.879, "beta": 91.04}, "sites": [["K", "4e", 0.4477, 0.1474, 0.0088], ["Ni", "2a", 0, 0, 0], ["H", "4e", 0.1297, 0.2065, 0.74], ["H", "4e", 0.2286, 0.183, 0.5311], ["C", "4e", 0.221, 0.5145, 0.9122], ["C", "4e", 0.2187, 0.6009, 0.8291], ["C", "4e", 0.3357, 0.537, 0.0996], ["C", "4e", 0.337, 0.6308, 0.0075], ["O", "4e", 0.2362, 0.217, 0.6705], ["O", "4e", 0.4077, 0.0005, 0.7562], ["O", "4e", 0.414, 0.6972, 0.0593], ["S", "4e", 0.1197, 0.0695, 0.2851], ["S", "4e", 0.1101, 0.6294, 0.591]], "relaxed_in": "r²SCAN+rVV10", "starting_structure": "a calculated one from the Open Quantum Materials Database"}, "values": {"filled_shells": {"K 3p": {"electrons_per_atom": 6.0, "centre_eV": -12.76, "lower_mark_eV": -12.8, "upper_mark_eV": -12.7}, "Ni 3d": {"electrons_per_atom": 8.7, "centre_eV": -1.41, "lower_mark_eV": -3.7, "upper_mark_eV": -0.3}, "H 1s": {"electrons_per_atom": 0.4, "centre_eV": -8.36, "lower_mark_eV": -9.1, "upper_mark_eV": -5.4}, "C 2p": {"electrons_per_atom": 2.3, "centre_eV": -6.21, "lower_mark_eV": -9.8, "upper_mark_eV": -2.0}, "O 2p": {"electrons_per_atom": 4.7, "centre_eV": -5.07, "lower_mark_eV": -8.5, "upper_mark_eV": -2.0}, "S 3p": {"electrons_per_atom": 4.3, "centre_eV": -3.49, "lower_mark_eV": -7.1, "upper_mark_eV": -1.2}}, "shares_within_0.3_eV_of_the_valence_band_top_percent": {"Ni 3d": 47, "S 3p": 33, "O 2p": 10, "C 2p": 8, "the rest": 2}, "shares_within_0.3_eV_of_the_conduction_band_bottom_percent": {"Ni 3d": 45, "S 3p": 42, "C 2p": 4, "O 2p": 1, "H 1s": 1, "the rest": 8}, "shares_of_the_highest_filled_state_percent": {"Ni 3d": 38, "S 3p": 35, "O 2p": 15, "C 2p": 10, "the rest": 2}, "shares_of_the_lowest_empty_state_percent": {"Ni 3d": 45, "S 3p": 40, "C 2p": 4, "H 1s": 1, "O 2p": 1, "the rest": 9}}, "ground_state": {"method": "r²SCAN+rVV10", "program": "our DFT code", "energy_above_hull_meV_per_atom": 288, "magnetic_order": "none"}, "notes_on_the_results": {"notes": ["The highest energy at which K 3p holds most of the states is −12.67 eV, and the next band begins 2.05 eV above that."]}, "run_times": {"this_property": ["Our DFT code, r²SCAN+rVV10 single point with density of states (50 atoms, 45 k-points, 280-point k-mesh for the density of states): 4.0 min on 16 vCPUs (Intel Xeon)."]}}